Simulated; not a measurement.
{"formula": "Sb2Te3", "space_group": "R-3m", "property": "sound speeds, the Debye temperature, and rough estimates of the thermal conductivity", "method": {"name": "Christoffel's equation for sound, starting from the crystal as relaxed in PBE", "program": "dft", "run_in": "PBE", "by_quantity": ["Debye temperature, longitudinal speed of sound, transverse speed of sound: PBE, from the elastic constants"], "in_general": "The elastic constants, from strained cells in the ground state's own method, give the speeds and the Debye temperature. Cahill's model gives the conductivity of a glass, and Slack's formula a rough one for the crystal, with no scattering calculated and the anharmonicity guessed from Poisson's ratio. In our test on 51 measured crystals, with r²SCAN's elastic constants, Slack's was typically off by a factor of 2.6, either way. The ground state's own program gives the stresses. Our own scripts fit the elastic constants to them, and apply the published formulas.", "caveats": ["PBE has no long-range dispersion forces, so any speed that rests on contacts between neutral layers, chains or molecules is unsure."]}, "notes": ["PBE has no long-range dispersion forces, so any speed that rests on contacts between neutral layers, chains or molecules is unsure."], "structure": {"cell": {"a": 4.333, "c": 31.762}, "sites": [["Sb", "6c", 0, 0, 0.3961], ["Te", "3a", 0, 0, 0], ["Te", "6c", 0, 0, 0.217]], "relaxed_in": "PBE", "starting_structure": "a measured one from the Crystallography Open Database"}, "values": {"longitudinal_sound_speed_of_a_polycrystal_in_km/s": 2.32, "shear_sound_speed_of_a_polycrystal_in_km/s": 1.42, "Debye_mean_of_the_sound_speeds_in_km/s": 1.43, "highest_sound_speed_in_any_direction_in_km/s": 3.22, "lowest_sound_speed_in_any_direction_in_km/s": 1.02, "acoustic_impedance_of_a_polycrystal_in_MRayl": 14.0, "Debye_temperature_from_the_elastic_constants_in_K": 131, "least_lattice_thermal_conductivity_at_300_K_by_Cahill's_model_in_W/(m_K)": 0.27, "lattice_thermal_conductivity_at_300_K_by_Slack's_formula_in_W/(m_K)": 2.1}, "notes_on_the_results": {"notes": ["Sound, from the elastic constants by the DFT code's PBE: in a polycrystal 2.32 km/s lengthwise and 1.42 in shear, from a bulk modulus of 16.3 GPa, a shear modulus of 12.2 GPa and a density of 6.04 g/cm³. Its acoustic impedance is 14.0 MRayl.", "The three waves' speeds in km/s are 3.19, 2.03 and 1.12 along a; 1.34, 1.22 and 1.22 along c. Over all directions they range from 1.02 to 3.22.", "Debye temperature: 131 K, from a mean speed of 1.43 km/s, which is over the single crystal's directions and weights the slowest waves most.", "Cahill's model gives 0.27 W/(m K) at 300 K for the conductivity that its lattice would have as a glass, which is roughly the least that it could have.", "Slack's formula gives 2.1 W/(m K) at 300 K, for 5 atoms in the primitive cell and a Grüneisen parameter of 1.29, which is only guessed from Poisson's ratio, 0.20. No scattering of phonons was calculated."]}, "run_times": {"this_calculation": ["PBE relaxation in a fixed cell for the elastic constants, 5 runs (5 atoms, 16×16×16 k-mesh): from 16 s (3 steps) to 5.7 min (6 steps) on 16 vCPUs, summing to 13 min.", "PBE single point for the elastic constants (5 atoms, 16×16×16 k-mesh): 21 s on 16 vCPUs (Intel Xeon).", "Together these used 3.4 vCPU-hours."]}}